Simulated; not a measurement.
{"material": "amorphous SiO₂/largely crystalline HfO₂ with an oxide layer of 50% Ce and 50% Nb", "family": "dipole layers between amorphous silica and largely crystalline hafnia", "design": {"dopant": "Nb", "codopant": "Ce", "share": 50}, "added_cations_1e14_per_cm2": {"Ce": 3.63, "Nb": 3.63}, "method": "Learned potentials made this structure. NEP89 quenched the two films, and PET-MAD relaxed them, and then, with every mass set to 25 u, melted the middle of the stack at 5000 K, held it at 3200 K for 4.5 ps, cooled it to 1400 K in 9 ps and then to 100 K, and relaxed it. r²SCAN at 500 eV (PAW, Γ point, dipole correction) then relaxed it for up to 12 steps, towards 0.12 eV/Å. Atoms tagged 0 stayed where the potentials put them, and those tagged 2 moved as one body. The undoped stacks' and crystalline oxides' values were calculated beforehand in the DFT code, with the same PAW files. A threshold shift is the vacuum step of a blank, which is the same stack with a layer of HfO₂, less this stack's.", "check_against_measurements": "This method missed its check: for six elements, differences between mean shifts were 0.32 V off, where 0.25 was allowed and predicting no change gives 0.44. That supports a large change's direction, and not its size. The other quantities are unchecked. No measured shift was compared for Ce. No measured shift was compared for Nb.", "limits": "There is no silicon channel, gate metal or fixed charge, and the layer was put at the interface by hand. The potentials have no explicit long-range electrostatics. PET-MAD's energies favour large dipoles more than r²SCAN's do, so it probably exaggerates differences between layers. The slab's free faces can set its gap. The melt's height is fixed by an assumed volume for each oxide, which the added thickness mostly repeats.", "note": "This is one small glass. Its step scatters from glass to glass by 0.6 to 1.2 V, depending on the layer, so only the mean of many is a prediction. A state's shares are as the DFT code divides it among the atoms, and another division would give other shares.", "zero_of_the_shifts": "The blank only adds HfO₂ to HfO₂, which should shift nothing, yet its vacuum step lies 0.26 ± 0.05 V from that of the stack with no layer, for an unknown cause. So the zero of these shifts is unsure by about that much, and those from the blank were mostly more negative than the measured ones.", "threshold_shift_of_all_cells_V": {"mean": -0.477, "standard_error": 0.052, "cells": 123, "mean_from_the_stack_with_no_layer": -0.204}, "r2SCAN": {"vacuum_step_hafnia_less_silica_eV": -0.739, "slab_gap_eV": 0.849, "highest_filled_state_shares": {"O": 0.95, "Si": 0.0, "Hf": 0.05, "Nb": 0.0, "Ce": 0.0}, "lowest_empty_state_shares": {"O": 0.04, "Si": 0.0, "Hf": 0.0, "Nb": 0.0, "Ce": 0.95}, "threshold_shift_V": -0.832, "largest_force_left_eV_per_angstrom": 0.113, "dopants": {"Ce": {"effective_coordination_number": 3.73, "oxygen_bond_angstrom": 2.164, "share_of_its_oxygens_on_Si": 0.11, "share_of_its_oxygens_on_Hf": 0.78}, "Nb": {"effective_coordination_number": 4.78, "oxygen_bond_angstrom": 1.919, "share_of_its_oxygens_on_Si": 0.39, "share_of_its_oxygens_on_Hf": 0.44}}, "Si_O_Si_bridges": 43, "oxygens_on_one_Si": 10, "O_O_bonds": 0}, "structure_from_the_learned_potentials": {"cell_angstrom": [10.5, 10.5, 30.0], "elements": "O Si Si O O Si Si O O Si O O O O O O Si Si O O O O O Si O O O O O Si O O Si Si Si O O O O O Si O Si O O Si O Si O O O O O O Si Si Si O Si O Si O O O O O Si Si Si O O O O O O O Hf O O Hf Hf O Hf O Hf O O Hf O O O Hf O O Hf O Hf O O Hf O O O O Hf O O O Hf Hf O O O Hf O Hf O Hf O O O Hf O Hf O Hf O O O Hf O O Hf O O Hf O Hf O O O Hf O O Nb O O O Ce Ce Nb Nb O O Nb O O O O O Ce O O Ce O O O O O O", "tags": "01110110100100100000110011110000010110001101001101000110001101001101100012212112121121211212222111121122221221122221211121122112121112212211212211111111111111111111111111", "positions_angstrom": [[3.617, 1.126, 7.57], [1.458, 1.52, 10.969], [7.776, 0.617, 11.918], [8.219, 1.151, 10.452], [2.63, 7.328, 5.743], [7.443, 7.17, 14.106], [3.469, 0.741, 13.044], [6.095, 4.151, 5.98], [1.297, 8.504, 18.618], [1.507, 3.139, 6.366], [9.418, 0.23, 6.197], [2.046, 8.189, 10.263], [2.141, 4.634, 6.127], [0.182, 6.115, 6.189], [5.848, 3.049, 10.451], [10.441, 2.784, 6.034], [6.279, 2.517, 6.17], [1.749, 6.162, 6.519], [7.219, 9.412, 7.049], [8.988, 1.961, 8.12], [4.193, 9.732, 12.998], [7.434, 7.215, 15.705], [2.459, 2.173, 5.469], [8.832, 9.543, 7.15], [7.176, 8.902, 18.131], [5.009, 7.891, 11.366], [8.836, 7.739, 11.02], [2.667, 7.044, 12.722], [9.32, 8.074, 6.754], [2.61, 7.685, 8.839], [4.846, 8.746, 6.51], [6.202, 2.205, 7.769], [6.778, 5.261, 6.971], [9.417, 8.517, 12.322], [9.443, 6.507, 7.125], [0.289, 0.865, 10.083], [3.597, 4.196, 11.781], [1.699, 2.822, 7.961], [9.465, 6.393, 8.757], [7.808, 2.2, 5.719], [1.543, 7.429, 11.618], [6.819, 6.365, 10.212], [3.26, 8.761, 6.286], [0.785, 6.077, 11.18], [5.09, 1.649, 5.454], [9.194, 1.832, 6.495], [2.778, 1.655, 10.043], [5.563, 9.041, 12.343], [9.324, 9.931, 8.648], [8.95, 5.036, 10.98], [3.969, 6.852, 9.152], [2.619, 8.9, 7.764], [6.53, 4.688, 8.47], [2.009, 0.739, 12.295], [4.863, 3.187, 11.754], [3.077, 2.262, 8.597], [6.088, 8.315, 7.416], [6.265, 6.781, 6.926], [8.507, 6.363, 10.173], [4.733, 5.754, 17.179], [3.602, 1.123, 5.939], [4.443, 1.694, 12.213], [8.343, 5.433, 6.626], [1.749, 6.509, 8.127], [8.969, 7.723, 13.705], [0.526, 8.48, 12.339], [5.746, 3.326, 8.847], [9.345, 0.899, 9.332], [5.413, 7.197, 9.969], [5.972, 8.356, 9.049], [3.092, 10.142, 5.436], [4.138, 3.494, 8.697], [4.243, 10.084, 20.29], [0.3, 7.91, 22.54], [0.349, 9.661, 24.495], [6.857, 9.59, 20.94], [1.714, 9.659, 23.02], [1.579, 6.456, 20.88], [2.722, 0.722, 18.12], [6.963, 2.652, 23.039], [8.586, 10.376, 18.067], [5.552, 0.907, 22.55], [6.131, 7.338, 17.24], [9.775, 9.229, 16.865], [9.555, 4.404, 24.131], [6.941, 1.076, 18.722], [8.407, 9.657, 24.56], [5.381, 4.116, 20.46], [4.728, 8.529, 16.441], [8.075, 4.402, 22.752], [7.081, 3.421, 15.431], [6.963, 6.154, 23.038], [3.15, 9.657, 24.555], [8.409, 6.157, 24.56], [1.714, 2.658, 23.017], [5.414, 7.55, 19.315], [7.542, 7.903, 19.948], [6.815, 2.634, 20.996], [4.382, 2.226, 20.14], [6.966, 9.654, 23.034], [1.726, 9.641, 20.903], [4.872, 2.109, 16.88], [5.593, 2.653, 24.511], [5.548, 4.402, 22.552], [1.713, 6.159, 23.02], [2.829, 7.91, 22.736], [7.737, 6.454, 18.301], [8.078, 7.904, 22.747], [9.553, 7.906, 24.13], [1.762, 4.623, 19.978], [9.184, 9.242, 19.779], [5.549, 7.898, 22.552], [8.408, 2.652, 24.564], [9.555, 0.906, 24.129], [5.594, 6.151, 24.511], [0.281, 8.149, 20.328], [0.298, 4.408, 22.539], [5.909, 0.835, 20.434], [7.363, 5.667, 13.568], [8.909, 10.047, 12.418], [0.35, 2.659, 24.496], [2.722, 0.936, 20.106], [4.507, 6.367, 14.383], [4.296, 4.407, 24.132], [5.593, 9.655, 24.501], [8.379, 5.007, 19.434], [1.874, 2.704, 20.774], [2.832, 0.907, 22.734], [10.413, 0.86, 18.461], [4.297, 7.906, 24.132], [3.785, 5.248, 20.217], [6.914, 5.826, 20.813], [6.855, 2.622, 17.344], [2.828, 4.411, 22.736], [0.349, 6.157, 24.497], [3.2, 5.161, 13.513], [0.303, 0.912, 22.538], [4.298, 0.906, 24.131], [3.205, 3.819, 15.287], [1.643, 8.921, 15.713], [8.08, 0.905, 22.744], [1.158, 10.077, 17.308], [3.151, 2.658, 24.547], [3.151, 6.16, 24.552], [7.44, 3.706, 13.704], [1.238, 1.474, 16.185], [10.297, 5.339, 16.422], [5.674, 3.804, 13.001], [3.513, 8.162, 14.846], [10.329, 2.846, 17.38], [0.038, 4.497, 12.06], [3.125, 2.131, 16.284], [6.43, 10.212, 11.691], [7.546, 1.849, 12.921], [3.004, 5.247, 16.895], [10.38, 4.276, 19.345], [8.514, 3.781, 17.767], [8.492, 1.461, 16.763], [9.322, 3.824, 13.352], [2.208, 6.343, 15.583], [10.422, 7.184, 16.076], [2.092, 5.913, 18.337], [6.393, 4.037, 18.78], [3.694, 7.808, 20.301], [6.389, 8.295, 13.522], [1.213, 4.865, 13.45], [0.846, 2.971, 11.352], [9.301, 6.725, 20.259], [2.334, 3.47, 17.674], [3.381, 1.08, 14.621]]}, "structure_after_r2SCAN": {"cell_angstrom": [10.5, 10.5, 30.0], "elements": "O Si Si O O Si Si O O Si O O O O O O Si Si O O O O O Si O O O O O Si O O Si Si Si O O O O O Si O Si O O Si O Si O O O O O O Si Si Si O Si O Si O O O O O Si Si Si O O O O O O O Hf O O Hf Hf O Hf O Hf O O Hf O O O Hf O O Hf O Hf O O Hf O O O O Hf O O O Hf Hf O O O Hf O Hf O Hf O O O Hf O Hf O Hf O O O Hf O O Hf O O Hf O Hf O O O Hf O O Nb O O O Ce Ce Nb Nb O O Nb O O O O O Ce O O Ce O O O O O O", "tags": "01110110100100100000110011110000010110001101001101000110001101001101100012212112121121211212222111121122221221122221211121122112121112212211212211111111111111111111111111", "positions_angstrom": [[3.617, 1.126, 7.57], [1.463, 1.502, 10.95], [7.77, 0.608, 11.893], [8.231, 1.161, 10.443], [2.63, 7.328, 5.743], [7.425, 7.157, 14.063], [3.474, 0.73, 13.015], [6.095, 4.151, 5.98], [1.362, 8.48, 18.564], [1.507, 3.139, 6.366], [9.418, 0.23, 6.197], [2.042, 8.18, 10.264], [2.141, 4.634, 6.127], [0.182, 6.115, 6.189], [5.853, 3.042, 10.446], [10.441, 2.784, 6.034], [6.279, 2.517, 6.17], [1.749, 6.162, 6.519], [7.219, 9.412, 7.049], [8.988, 1.961, 8.12], [4.192, 9.722, 12.95], [7.435, 7.183, 15.659], [2.459, 2.173, 5.469], [8.832, 9.543, 7.15], [7.181, 8.859, 18.063], [5.006, 7.873, 11.359], [8.827, 7.735, 11.01], [2.669, 7.01, 12.699], [9.32, 8.074, 6.754], [2.61, 7.685, 8.839], [4.846, 8.746, 6.51], [6.202, 2.205, 7.769], [6.778, 5.261, 6.971], [9.415, 8.517, 12.301], [9.443, 6.507, 7.125], [0.3, 0.833, 10.068], [3.556, 4.166, 11.715], [1.699, 2.822, 7.961], [9.465, 6.393, 8.757], [7.808, 2.2, 5.719], [1.536, 7.403, 11.608], [6.818, 6.358, 10.202], [3.26, 8.761, 6.286], [0.76, 6.065, 11.172], [5.09, 1.649, 5.454], [9.194, 1.832, 6.495], [2.789, 1.633, 10.033], [5.565, 9.036, 12.312], [9.324, 9.931, 8.648], [8.934, 5.014, 10.966], [3.969, 6.852, 9.152], [2.619, 8.9, 7.764], [6.53, 4.688, 8.47], [2.008, 0.726, 12.281], [4.841, 3.183, 11.726], [3.077, 2.262, 8.597], [6.088, 8.315, 7.416], [6.265, 6.781, 6.926], [8.506, 6.352, 10.169], [4.667, 5.787, 17.162], [3.602, 1.123, 5.939], [4.45, 1.687, 12.198], [8.343, 5.433, 6.626], [1.749, 6.509, 8.127], [8.958, 7.714, 13.676], [0.525, 8.458, 12.342], [5.746, 3.326, 8.847], [9.354, 0.897, 9.326], [5.416, 7.19, 9.96], [5.972, 8.356, 9.049], [3.092, 10.142, 5.436], [4.138, 3.494, 8.697], [4.255, 10.019, 20.224], [0.3, 7.869, 22.451], [0.348, 9.621, 24.405], [6.861, 9.547, 20.848], [1.714, 9.619, 22.93], [1.606, 6.435, 20.788], [2.722, 0.696, 18.082], [6.963, 2.612, 22.949], [8.59, 10.326, 17.991], [5.552, 0.867, 22.46], [6.113, 7.317, 17.178], [9.792, 9.171, 16.799], [9.555, 4.363, 24.041], [6.978, 1.038, 18.652], [8.407, 9.616, 24.471], [5.373, 4.071, 20.373], [4.789, 8.562, 16.339], [8.074, 4.362, 22.662], [7.054, 3.42, 15.371], [6.963, 6.113, 22.949], [3.15, 9.617, 24.465], [8.409, 6.116, 24.471], [1.714, 2.618, 22.928], [5.41, 7.532, 19.262], [7.567, 7.852, 19.869], [6.831, 2.598, 20.901], [4.392, 2.167, 20.086], [6.966, 9.614, 22.944], [1.758, 9.59, 20.824], [4.884, 2.039, 16.824], [5.593, 2.612, 24.421], [5.547, 4.362, 22.462], [1.713, 6.119, 22.93], [2.829, 7.869, 22.646], [7.684, 6.402, 18.239], [8.078, 7.864, 22.657], [9.553, 7.865, 24.04], [1.734, 4.597, 19.913], [9.203, 9.188, 19.697], [5.549, 7.858, 22.462], [8.408, 2.612, 24.474], [9.555, 0.866, 24.04], [5.594, 6.111, 24.421], [0.297, 8.1, 20.242], [0.298, 4.368, 22.449], [5.946, 0.804, 20.358], [7.355, 5.669, 13.498], [8.908, 10.046, 12.405], [0.35, 2.618, 24.406], [2.723, 0.919, 20.068], [4.514, 6.314, 14.37], [4.296, 4.366, 24.043], [5.592, 9.615, 24.412], [8.377, 4.949, 19.342], [1.866, 2.667, 20.687], [2.831, 0.867, 22.644], [10.402, 0.822, 18.383], [4.296, 7.865, 24.043], [3.761, 5.164, 20.06], [6.914, 5.789, 20.731], [6.857, 2.57, 17.264], [2.827, 4.371, 22.647], [0.349, 6.116, 24.407], [3.21, 5.111, 13.479], [0.302, 0.872, 22.449], [4.298, 0.865, 24.041], [3.202, 3.792, 15.246], [1.666, 8.873, 15.676], [8.08, 0.865, 22.654], [1.163, 10.041, 17.25], [3.151, 2.618, 24.457], [3.15, 6.119, 24.462], [7.413, 3.704, 13.646], [1.247, 1.401, 16.127], [10.25, 5.327, 16.307], [5.62, 3.842, 12.974], [3.539, 8.132, 14.775], [10.31, 2.794, 17.276], [0.03, 4.463, 12.041], [3.128, 2.086, 16.264], [6.437, 10.19, 11.645], [7.507, 1.843, 12.886], [2.964, 5.22, 16.82], [10.366, 4.17, 19.243], [8.508, 3.756, 17.662], [8.499, 1.412, 16.665], [9.308, 3.81, 13.337], [2.187, 6.31, 15.491], [10.429, 7.158, 15.919], [1.947, 5.83, 18.214], [6.382, 3.973, 18.692], [3.737, 7.862, 20.297], [6.376, 8.294, 13.503], [1.212, 4.826, 13.425], [0.84, 2.95, 11.315], [9.334, 6.661, 20.121], [2.344, 3.422, 17.583], [3.394, 1.044, 14.592]]}, "run_times": ["melt and quench of 2 cells with the learned potential PET-MAD, 64 runs (170 atoms): 2,594 to 6,460 s each on 4 vCPUs (AMD EPYC, Intel Xeon).", "r²SCAN relaxation, 128 runs (170 atoms): 470 to 13,228 s each on 16 vCPUs (AMD EPYC, Intel Xeon).", "HSE06 single point, 4 runs (170 atoms): 803 to 1,091 s each on 16 vCPUs (AMD EPYC)."]}